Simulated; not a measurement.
{"formula": "Co6Al5Si", "space_group": "Cmmm", "property": "electron–phonon coupling and superconductivity", "method": {"name": "An attempt at harmonic phonons and their coupling to the electrons by linear response in r²SCAN, without spin–orbit coupling, and then at the isotropic Eliashberg equations, with an assumed μ* of 0.13, the conventional value (arXiv:cond-mat/9604124), which we take at the phonons' root mean square energy", "program": "dft", "known_error": "In our tests on 39 superconductors it gave 0.3 to 5.5 times the measured transition temperature, and typically 1.3 times, on 20 its λ was typically 1.5 times the value inferred from experiment, and a few metals that hardly superconduct, or don't, got transitions of up to 12 K."}, "notes": ["The remaining notes are on the crystal's structure and ground state.", "r²SCAN can give a metal moments that are too large, or that the real one lacks, and can choose the wrong order."], "caution": "Some of these results are doubtful; see the notes after them.", "values": {"electron_phonon_coupling_lambda": null, "superconducting_temperature_K": null}, "structure": {"cell": {"a": 4.016, "b": 12.056, "c": 5.549}, "sites": [["Co", "4k", 0, 0, 0.2591], ["Co", "8n", 0, 0.3372, 0.2541], ["Al", "2b", 0.5, 0, 0], ["Al", "4i", 0, 0.1672, 0], ["Al", "4j", 0, 0.169, 0.5], ["Si", "2c", 0.5, 0, 0.5]], "relaxed_in": "r²SCAN", "starting_structure": "a calculated one from the Alexandria database"}, "ground_state": {"method": "r²SCAN", "program": "dft", "energy_above_hull_meV_per_atom": 0, "magnetic_order": "antiferromagnetic"}, "notes_on_the_results": {"notes": ["No value is given. The ground state has moments, which a run in PBEsol didn't keep, and this calculation is of the crystal without them.", "The run for the linear response has 3.1 times as many states at the Fermi level as the ground state's, so its coupling could be that of another state. Relaxed again, its volume is 1.2% smaller and its cell's proportions change by 2%. The run's numbers follow all the same. They may be far off.", "The DFT code relaxed the crystal again in r²SCAN, where its volume is 1.2% smaller and its cell's proportions change by 2%. Linear response gave its harmonic phonons and their coupling to the electrons, on a mesh that stands for a supercell 11 Å wide. The electrons' smearing of 0.4 eV, with which the phonons were calculated, can hide a weak charge-density wave. For the sums over the Fermi surface, the phonons and their coupling were interpolated onto a much denser mesh.", "Coupling: λ = 0.17, with 0.70 states per eV per atom at r²SCAN's Fermi level. The phonons that couple have a logarithmic mean of 24.0 meV and a root mean square of 30.3 meV, so λ⟨ω²⟩ = 153 meV². That product goes inversely as the mass of the atoms that move, so it weighs light atoms most, and compares the strength of scattering only between crystals of like masses. The highest phonon is 52.6 meV.", "Phonons under 27.3 meV give half of λ. By wavevector, the 39% of the zone that couples most strongly gives half. The three lowest of the 36 branches give 23%. By the atoms that move, Co gives 0.12, Al gives 0.04 and Si gives 0.01.", "Transition: the isotropic Eliashberg equations give none down to 0.1 K with an assumed repulsion of μ* = 0.13, or even 0.10.", "The coupling makes the electrons 1 + λ = 1.17 times as heavy, and with that their heat capacity over the temperature is γ = 23.04 mJ/(mol K²) per formula unit. The bands alone give a plasma energy of E = 3.7 eV and a Fermi speed of v = 0.29 × 10⁶ m/s, in the mean over directions. With no isotropic transition, no gap, penetration depth or coherence length is given.", "With an eighth of the points on the mesh for the Fermi surface, λ comes out within 1%. The full mesh's density of states is within 3% of the converged one. The phonons' own mesh wasn't refined. At q = (0, 1, 0), q = (0, 1, 0.5), q = (0.5, 0.5, 0) and q = (0.5, 0.5, 0.5) in the reciprocal axes of the cell that is given, where a distortion would double the primitive cell, the phonons are merely interpolated, so an instability there could be missed."]}, "run_times": {"this_property": ["r²SCAN single point, 2 runs (12 atoms): 15 s (72 k-points) and 46 s (648 k-points) on 4 vCPUs (Intel Xeon).", "r²SCAN relaxation (12 atoms, 270 k-points, 6 steps): 5 s on 16 vCPUs (AMD EPYC).", "r²SCAN DFPT electron–phonon coupling with its ground state, Boltzmann resistivity and Eliashberg equations (12 atoms, 270 k-points, 10-point q-mesh, 5,120-point fine k- and q-mesh): 65 min on 60 vCPUs (Intel Xeon).", "Together these used 65 vCPU-hours."]}}